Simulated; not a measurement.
{"formula": "SrGa4S7", "space_group": "Pmn2_1", "property": "band gap under pressure", "method": {"name": "r²SCAN, from cells of slightly less and more volume with the shape and atoms relaxed, at 0 K", "program": "dft", "known_error": "In our tests of r²SCAN on nine mostly stiff crystals without moments, the gap's dE/d ln V was on average 1.0 eV from the measured one and its dE/dP 7 meV per GPa, though a soft crystal's error per GPa can be many times that."}, "notes": ["The remaining notes are on the crystal's structure and ground state.", "The gap in r²SCAN is typically 20 to 30% too narrow, by our tests."], "caution": "Some of these results are doubtful; see the notes after them.", "structure": {"cell": {"a": 14.914, "b": 6.259, "c": 5.973}, "sites": [["Sr", "2a", 0, 0.1143, 0], ["Ga", "4b", 0.1202, 0.6623, 0.3184], ["Ga", "4b", 0.2485, 0.179, 0.3318], ["S", "2a", 0, 0.8493, 0.4411], ["S", "4b", 0.1141, 0.3153, 0.4182], ["S", "4b", 0.1168, 0.7036, 0.9401], ["S", "4b", 0.2484, 0.1774, 0.941]], "relaxed_in": "r²SCAN", "starting_structure": "a calculated one from the Alexandria database"}, "values": {"gap_slope_with_pressure_meV_per_GPa": null, "gap_slope_with_log_volume_eV": null, "least_direct_gap_slope_with_log_volume_eV": null, "hydrostatic_bulk_modulus_GPa": 22.3}, "ground_state": {"method": "r²SCAN", "program": "dft", "energy_above_hull_meV_per_atom": 37, "band_gap_eV": 3.15, "magnetic_order": "none"}, "notes_on_the_results": {"notes": ["With 2% less and more volume (steps of 0.02 in ln V), and the shape and atoms relaxed, the pressure changes by +0.47 and −0.42 GPa, which is a bulk modulus of 22.3 GPa. Each 1% of volume changes a by 0.31%, b by 0.27% and c by 0.42%.", "The r²SCAN gap changes by −70 meV when squeezed and by +51 meV when stretched. Those make no single slope. The squeezed side alone gives a dE/d ln V of 3.48 eV and the stretched side 2.56, and neither counts as a result.", "The least direct gap changes by −70 meV when squeezed and by +53 meV when stretched. Those make no single slope. The squeezed side alone gives a dE/d ln V of 3.50 eV and the stretched side 2.63, and neither counts as a result."]}, "run_times": {"this_property": ["r²SCAN relaxation in a fixed cell, 8 runs (24 atoms, 80 k-points): from 22 s (3 steps) to 72 s (5 steps) on 16 vCPUs, summing to 4.9 min.", "r²SCAN single point with band energies, 3 runs (24 atoms, 18 k-points): from 11 s to 23 s (both of those: bands at 27 k-points) on 16 vCPUs, summing to 50 s.", "Together these used 91 vCPU-minutes."]}}